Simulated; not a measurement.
{"formula": "Li2TaNbO6", "space_group": "R3", "property": "barrier to an ion's migration", "of": {"ion": "Li", "charge": 1, "mechanism": "vacancy", "path": "the easiest"}, "method": {"name": "HSE06 in a supercell, on paths from nudged elastic bands in the learned potential PET-MAD", "program": "The DFT code, with UPET 0.3.1 and ASE 3.30 for the paths", "known_error": "In our tests on 21 barriers of charged defects in insulators, nearly all of them vacancies, HSE06 missed the measured one by 0.16 eV on average and was too low in 17, where r²SCAN missed by 0.13 eV."}, "notes": ["The barrier is the least energy, above the lowest form of one isolated vacancy, at which the hops that were found join into an endless path. The energy to make the vacancy, its binding to other defects, and zero-point motion are left out.", "The supercell has 80 atoms and repeats every 10.3 Å, with the crystal's lattice held. The vacancy is made by removing Li⁺, against a uniform background charge, so no polaron goes with it. The lattice is r²SCAN's, and HSE06's own could give another barrier. The potential has no notion of charge, so its own energies may be those of another charge.", "The potential's own values and the size corrections come from structures that the learned potential PET-MAD relaxed and DFT didn't. The potential was trained on r²SCAN, and has no notion of charge.", "Each energy has its own size correction, for the strain between the defect and its periodic copies, which the potential finds in a cell of 320 atoms.", "HSE06 samples the supercell's whole zone with one special k-point.", "An element's sites are numbered in the order in which the structure lists them.", "Fixed settings of the search for hops, unless a run says otherwise: BFGS relaxes the defect's forms to 0.015 eV/Å or for 150 steps, whichever comes first. A band starts with 5 to 9 images between its ends, and has springs of 1 eV/Å² and the improved tangent. FIRE moves it to 0.3 eV/Å or for 25 steps, and then, with its top image climbing and looser limits for the others, to 0.04 eV/Å or for 80 steps. A band that passes a resting place is split there. A top image that hasn't settled is then moved on its own, by BFGS. A hop is given up if its ends relax to other places, if over 0.12 eV/Å is left on its top image, or if an atom jumps over 2.2 Å between images. In a larger cell BFGS relaxes each form and saddle to 0.01 eV/Å or for 110 steps, with a saddle kept from moving along its band. Any band still running 120 minutes into the search is stopped, and so is any relaxation at 180 minutes.", "Fixed settings of DFT's correction of a hop: it takes up to 10 quasi-Newton steps, which start from the potential's force constants and move no atom over 0.2 Å. They end once the next is predicted to change the energy by under 0.02 eV, or 0.06 after the last that is allowed, and that change is added. A saddle whose first forces reach 0.15 eV/Å (rms) is also tested by a step off it, if any step is left. HSE06 takes its own such steps after the semilocal functional's, from that one's geometry and force constants wherever it has settled the cell.", "The values leave out spin–orbit coupling.", "The remaining notes are on the crystal's structure and ground state.", "In a wide-gap oxide of Ti, V, Nb, Ta, Mo or W, the gap in r²SCAN is typically 0 to 15% below the measured edge of absorption, by our tests."], "caution": "Some of these results are doubtful; see the notes after them.", "values": {"barrier_eV": 1.21, "path_crosses_the_crystal": "in the ab plane", "hops_calculated_in_DFT": [{"between": "Li1 and Li2", "length_Å": 3.79, "direction": "along ⟨2 −2 1⟩", "saddle_above_the_lowest_form_eV": 1.21}, {"between": "Li1 and Li2", "length_Å": 3.73, "direction": "along ⟨2 −2 1⟩", "saddle_above_the_lowest_form_eV": 1.23}], "energy_above_the_lowest_form_eV": {"Li1": 0.0, "Li2": 0.05}, "neighbours_of_the_moving_ion": {"at_the_limiting_saddle": "2 O at 1.74 to 1.79 Å", "nearest_other_atom_there": "O at 2.12 Å", "nearest_O_there_had_they_not_moved": "1.44 to 1.61 Å", "nearest_O_when_it_is_on_its_lattice_site": "6 at 2.03 to 2.27 Å"}, "size_correction_in_the_barrier_eV": -0.04, "by_the_learned_potential_alone": {"barrier_eV": 1.26, "energies_along_the_limiting_hop_without_size_correction_eV": [0.0, 0.27, 0.9, 1.31, 1.14, 0.77, 0.4, 0.21, 0.06], "limiting_hop_bows_by_Å": 0.8}}, "structure": {"cell": {"a": 5.136, "c": 13.84}, "sites": [["Li", "3a", 0, 0, 0], ["Li", "3a", 0, 0, 0.4965], ["Ta", "3a", 0, 0, 0.7152], ["Nb", "3a", 0, 0, 0.2159], ["O", "9b", 0.0456, 0.3437, 0.7814], ["O", "9b", 0.0466, 0.7029, 0.2817]], "relaxed_in": "r²SCAN", "starting_structure": "an ordered model of a disordered alloy, made by putting other elements into a structure from the Materials Project or the Crystallography Open Database and relaxing it with the learned potential PET-OMat"}, "ground_state": {"method": "r²SCAN", "program": "dft", "energy_above_hull_meV_per_atom": 2, "magnetic_order": "none"}, "notes_on_the_results": {"notes": ["As the potential relaxes it, without DFT, the vacancy is lowest at Li1. It is 0.06 eV higher at Li2.", "For comparison, r²SCAN by the DFT code puts the limiting saddle 1.30 eV above the same form of the vacancy, with the same correction for the cell's size, where HSE06 has 1.21. The semilocal functional's forces were already small for the vacancy and the saddle, which it left as the potential had relaxed them.", "On the vacancy as the potential had relaxed it, HSE06 found forces of 0.18 eV/Å (rms), and took 1 step, which moved atoms by up to 0.04 Å. On the saddle as the potential had relaxed it, HSE06 found forces of 0.18 eV/Å (rms), and took 1 step, which moved atoms by up to 0.05 Å.", "HSE06's barrier was sought only for the easiest path. In the semilocal functional, the easiest path takes 1.30 eV, and joining hops into one network in all three directions takes 1.32 eV, by a calculation that rests partly on structures which only the potential relaxed.", "In the supercell the potential has 1.31 eV for the saddle that limits its own easiest path, and on the same structures, with no atom moved, a second potential, PET-OMat, has 1.37 eV.", "The search follows a limited number of forms and hops, and can miss a lower path. Of 6 candidate hops, 4 were followed to a saddle."]}, "run_times": {"this_property": ["HSE06 single point, 11 runs: from 5 s (10 atoms, 3×3×3 k-mesh) to 42 s (79 atoms, 1 k-point, charged cell) on 16 vCPUs (AMD EPYC), summing to 5.8 min.", "r²SCAN single point, 5 runs: from 3 s (10 atoms, 3×3×3 k-mesh) to 13 s (79 atoms, 1 k-point, charged cell) on 4 vCPUs (AMD EPYC), summing to 51 s.", "The learned potential PET-MAD, relaxations and nudged elastic bands for a vacancy's hops (79 atoms, at least 4 paths, minima and saddles relaxed again with 319 atoms): 3.1 min on 16 vCPUs (Intel Xeon).", "The learned potential PET-MAD, finite-difference Hessian to precondition DFT's steps, 4 runs (79 atoms): 56 to 60 s each on 4 vCPUs (Intel Xeon), summing to 3.9 min.", "Together these used 2.7 vCPU-hours."]}}